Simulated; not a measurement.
{"material": "amorphous Sb₁₅Te₈₅", "nominal_atomic_percent": {"Sb": 15.0, "Te": 85.0}, "how_its_cells_were_made": "A learned potential (a NEP) cooled 6 melts of about 100 atoms (starting temperature 1200 K) at 0.7 to 6.3 K/ps, under 0.3 GPa, and another, PET-MAD, annealed them. VASP, in r²SCAN+rVV10 without spin, then relaxed each glass's atoms and volume at 0 K. The melts were cooled under a load, which was chosen to bring six trial glasses near their measured densities. So fast a quench leaves more disorder than a real glass has, and the composition may really crystallise or unmix.", "cell": "Number 3 of 6. One cell's values scatter about the glass's.", "atoms_in_the_cell": {"Sb": 16, "Te": 88}, "structure": {"method": "A learned potential's quench, last relaxed in r²SCAN+rVV10 by our DFT code.", "cubic_cell_side_angstrom": 15.508, "positions_angstrom": {"Sb": [[13.46, 13.93, 0.59], [3.68, 15.4, 9.42], [3.55, 13.76, 2.56], [11.18, 1.91, 3.41], [4.16, 3.2, 12.33], [10.22, 1.99, 7.42], [10.65, 7.75, 12.45], [8.47, 11.18, 1.04], [2.56, 3.02, 2.89], [1.02, 6.24, 4.41], [0.23, 1.51, 11.01], [9.92, 5.52, 5.02], [6.83, 0.6, 2.01], [14.08, 2.88, 1.99], [0.78, 6.85, 9.36], [6.97, 6.02, 12.78]], "Te": [[10.25, 8.67, 2.12], [14.78, 9.53, 3.87], [11.98, 1.66, 11.5], [9.8, 13.73, 2.92], [4.21, 0.43, 0.92], [7.9, 1.99, 15.27], [4.41, 11.44, 15.48], [14.79, 1.32, 8.27], [1.99, 10.02, 9.85], [0.57, 4.44, 0.63], [0.19, 12.05, 0.35], [11.44, 14.72, 10.47], [0.27, 12.31, 3.72], [13.2, 6.53, 14.11], [1.63, 8.52, 0.28], [10.63, 7.85, 7.93], [11.09, 5.36, 0.18], [3.94, 11.12, 12.81], [5.28, 14.32, 4.8], [12.56, 15.15, 7.85], [14.22, 8.68, 10.37], [6.89, 13.15, 14.9], [10.57, 3.48, 9.83], [8.48, 6.21, 8.86], [13.37, 0.13, 4.7], [8.08, 9.54, 14.25], [9.12, 14.15, 13.21], [4.46, 7.5, 15.46], [9.77, 5.03, 12.92], [6.42, 4.19, 10.22], [4.97, 12.33, 9.25], [12.14, 3.34, 5.87], [3.99, 6.11, 9.04], [7.52, 12.37, 8.08], [7.8, 7.34, 4.15], [7.93, 2.01, 11.22], [12.45, 2.4, 15.01], [3.81, 8.61, 5.84], [13.91, 0.25, 13.82], [11.43, 11.8, 14.86], [14.75, 12.6, 8.02], [14.61, 5.05, 8.01], [5.88, 0.84, 7.81], [8.15, 4.08, 6.72], [3.83, 5.81, 5.88], [3.66, 5.67, 2.88], [7.47, 7.14, 0.01], [6.74, 11.79, 5.04], [1.18, 5.48, 11.86], [1.04, 14.28, 11.22], [5.78, 3.83, 14.78], [4.12, 2.16, 5.14], [10.65, 0.15, 0.92], [5.52, 0.73, 12.15], [12.59, 9.93, 1.08], [8.66, 9.29, 5.89], [12.63, 5.46, 2.76], [0.18, 0.33, 1.21], [8.11, 8.24, 11.07], [1.95, 1.95, 13.74], [6.14, 10.53, 2.54], [12.21, 6.75, 10.12], [10.66, 12.3, 6.83], [0.26, 8.68, 13.38], [13.0, 13.12, 3.64], [9.21, 0.25, 4.73], [10.8, 10.41, 4.46], [15.0, 6.83, 1.85], [6.01, 12.83, 11.89], [4.38, 7.97, 12.77], [11.89, 11.11, 12.11], [7.94, 15.09, 9.15], [0.37, 3.46, 4.66], [2.45, 2.51, 9.5], [2.17, 9.07, 3.63], [14.41, 7.24, 6.25], [1.26, 15.18, 3.73], [6.39, 2.92, 3.65], [1.08, 10.58, 7.26], [14.22, 4.39, 12.46], [15.42, 11.47, 13.13], [2.66, 14.8, 13.49], [12.44, 10.94, 8.48], [9.18, 11.81, 11.69], [9.22, 4.11, 2.64], [3.24, 12.56, 6.21], [1.75, 14.71, 7.22], [4.53, 8.74, 9.45]]}}, "density": {"method": "The volume that VASP's r²SCAN+rVV10 gave after the learned potential's quench.", "known_error": "It was about 4% under the measured density in 32 chalcogenide glasses and films.", "g_per_cm3": 5.87}, "thermal_conductivity": {"method": "Calculated by the harmonic theory of Allen and Feldman, in r²SCAN+rVV10 without spin, by our plane-wave PAW DFT code. That relaxed the cell's atoms again at its volume, to 0.003 eV/Å, and found its force constants by perturbation theory, at 300 eV and Γ. They were interpolated to 4×4×4 wavevectors. The long-ranged forces of the Born charges are left out in this cell, and the levels there are smeared by 0.05 eV. A mode's diffusivity sums its couplings to the others by the heat flux, and we gave that sum's delta function a Gaussian's standard deviation of 0.24 meV, which is four spacings of the lower half of the modes. The modes have Bose–Einstein statistics, and the structure is frozen at every temperature. Anharmonicity, the long free paths of sound waves, any electrons' heat and a film's interfaces are left out.", "known_error": "It usually reads low, and it failed its check on changes. For about 35 chalcogenide glasses and films at room temperature, it gave a median of about 0.75 of the measured value, and 0.6 to 1.15 for eight in ten. Most bulk selenides read about 0.7, as did Ge₂Sb₂Te₅, the best-measured film, while one laboratory's films and two Te-rich glasses mostly read high. It followed the changes among bulk Ge–Ga–Se glasses, but among like tellurides it did worse than assuming none. Other temperatures are unchecked, and many such glasses soften or crystallise below 600 K.", "at_300_k_w_per_m_k": 0.144, "along_x_y_and_z_at_300_k_w_per_m_k": [0.148, 0.137, 0.149], "by_temperature_w_per_m_k": {"100 K": 0.136, "150 K": 0.141, "200 K": 0.143, "250 K": 0.144, "300 K": 0.144, "400 K": 0.145, "500 K": 0.145, "600 K": 0.145}, "notes_on_the_results": {"cautions": ["Its response to a field was very uneven, or off by over 10% by the program's estimate, so it was run again without the field."]}}, "notes_on_the_results": {"remarks": ["3 of the 6 melts showed Bragg peaks at first, and ended amorphous only when cooled again, faster."]}, "run_times": ["r²SCAN+rVV10 relaxation, perturbation theory with a field and Allen–Feldman sums in our DFT code (104 atoms): 3,864 s on 16 vCPUs (AMD EPYC).", "r²SCAN+rVV10 relaxation, perturbation theory and Allen–Feldman sums in our DFT code (104 atoms): 3,958 s on 16 vCPUs (AMD EPYC)."]}